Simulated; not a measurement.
{"formula": "CePtAl4Ge2", "space_group": "R-3m", "property": "altermagnetism and spin splitting", "method": {"name": "r²SCAN", "program": "dft", "known_error": "Its classing of a given order agreed with a second analysis for all 137 antiferromagnets in our tests, so it is as sure as the calculated order and structure."}, "notes": ["These values belong to the calculated collinear order, which may well not be the real one, and another order would have others.", "The values leave out spin–orbit coupling.", "The remaining notes are on the crystal's structure and ground state.", "r²SCAN leaves the 4f electron of trivalent Ce at the Fermi level, which can make an insulator a metal. A partly filled 4f shell has several states in r²SCAN, and a calculation can end in one that is up to 0.1 eV per atom above the lowest.", "r²SCAN can give a metal moments that are too large, or that the real one lacks, and can choose the wrong order."], "caution": "The crystal's structure or ground state is in some doubt; see the notes after the results.", "values": {"is_altermagnet": false, "largest_spin_moment_within_a_sphere_μB": 1.01}, "structure": {"cell": {"a": 4.187, "c": 31.951}, "sites": [["Ce", "3a", 0, 0, 0], ["Pt", "3b", 0, 0, 0.5], ["Al", "6c", 0, 0, 0.1904], ["Al", "6c", 0, 0, 0.4211], ["Ge", "6c", 0, 0, 0.2749]], "relaxed_in": "r²SCAN", "starting_structure": "a calculated one from the Open Quantum Materials Database"}, "ground_state": {"method": "r²SCAN", "program": "dft", "energy_above_hull_meV_per_atom": 0, "magnetic_order": "antiferromagnetic", "kind_of_order_is_decided_in_this_method": false}, "notes_on_the_results": {"notes": ["In the calculated order, spins are opposed in 2/3 of the Ce–Ce pairs at 4.19 Å. The real crystal's pattern can be another.", "It isn't an altermagnet, since a translation takes one spin's atoms to the other's, which makes the two spins' bands the same at every k-point. None of the orders that were searched is one.", "The remaining notes are on the crystal's structure and ground state.", "The magnetic order is undecided, since the lowest states are too close to rank with confidence."]}}